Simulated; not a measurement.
{"formula": "ThAsTe", "space_group": "P4/nmm", "property": "optical response and colour of a metal", "method": {"name": "r²SCAN+rVV10", "program": "dft", "known_error": "In our tests on 21 metals, its reflectance near 633 nm missed the measured one by 4 percentage points in the median, but by 19 to 28 in copper, TiN and AuAl₂, and in an earlier test by 38 in VN."}, "notes": ["The spectrum is that of independent particles, without local fields or spin–orbit coupling. The free electrons' damping isn't calculated, but taken as 0.1 eV. The transitions between bands are smeared by 0.1 eV, and their lifetimes, which would smooth peaks and dips, are left out.", "A reflectance is a flat surface's at normal incidence, and the colour is that of its mirror reflection in daylight. They and ε are means over polarisations. The film is free-standing and has that mean ε, and the sunlight is AM1.5G. The sphere is far smaller than the wavelength, and a value for a range is a mean over photon energy. The dip is the lowest clear local minimum from 390 to 750 nm, and its place is only rough.", "The lowest plasmon is taken as the first energy at which ε₁ rises through zero with an ε₂ under 2, or under 5 if that zero is sharp. The strongest peak of energy loss can lie far higher. Over 8 eV ε₁ often grazes zero, so the plasmon can be many eV wide, and another zero could have counted. Its energy hasn't been tested against measurement.", "The remaining notes are on the crystal's structure and ground state.", "A real form can lie above another if it is made at high pressure or temperature. DFT can also misrank two forms, as r²SCAN puts rutile above anatase, and hcp Co above bcc."], "values": {"unscreened_plasma_energy_of_free_electrons_eV": 4.49, "least_unscreened_plasma_energy_over_polarisations_eV": 0.82, "polarisation_of_plasmon_and_onset": "across c", "lowest_plasmon_eV": 16.33, "interband_onset_eV": null, "reflectance_percent": {"450 nm": 39, "550 nm": 32, "633 nm": 30, "650 nm": 29}, "permittivity_at_633_nm": {"ε1": 9.4, "ε2": 5.8}, "dip_in_reflectance": {"wavelength_nm": 720, "reflectance_percent": 27}, "interband_ε2": {"0.5 eV": 8.9, "0.75 eV": 2.8, "1 eV": 2.0, "1.25 eV": 2.7, "1.5 eV": 3.8, "2 eV": 5.7, "3 eV": 11, "5 eV": 11}, "colour_CIELAB": {"L*": 64, "a*": 0, "b*": -8, "C*": 8}, "sunlight_absorbed_by_an_opaque_piece_percent": 55, "daylight_through_a_10_nm_film_percent": 47, "width_of_hyperbolic_range_eV": 1.04, "absorption_of_a_small_sphere_in_water_um2_per_um3": {"400 to 700 nm": 8.2, "700 to 1350 nm": 12}, "mean_interband_ε2_from_800_to_2500_nm": 3.3}, "structure": {"origin_choice": 2, "cell": {"a": 4.309, "c": 8.829}, "sites": [["Th", "2c", 0.25, 0.25, 0.2415], ["As", "2a", 0.75, 0.25, 0], ["Te", "2c", 0.25, 0.25, 0.6282]], "relaxed_in": "r²SCAN+rVV10", "starting_structure": "a calculated one from the Materials Project"}, "ground_state": {"method": "r²SCAN+rVV10", "program": "dft", "energy_above_hull_meV_per_atom": 12, "magnetic_order": "none"}, "notes_on_the_results": {"notes": ["The free electrons' plasma energy is 4.49 eV (5.5 across c and 0.8 along c). The plasmon is given for light polarised across c, where the crystal conducts best. That polarisation's ε₁ first rises through zero at 1.54 eV, but with an ε₂ of 4.1 that is too damped to count as a plasmon. With such a loss a zero counts only if its width is under a fifth of its energy, and this one's width is 0.50 eV. The lowest zero that is sharp, or has little loss, is the plasmon at 16.33 eV.", "Up to 8 eV, the mean ε₂ of the transitions between bands has a local peak of 19 at 4.0 eV. For light polarised across c, the ε₂ of the transitions between bands is already over 1 at 0.3 eV, the lowest energy that is looked at, so no onset is given. A clear window, in which it stays under 1 just above the plasmon, is looked for only where the plasmon lies under 5 eV.", "At 633 nm, by axis, ε is 5.8 + 4.8i across c and 17 + 7.9i along c. Depending on the polarisation, it reflects 24% across c and 40% along c, a contrast of 15 points by the unrounded values.", "Between 0.5 and 5 eV, a small sphere of it in water absorbs with its most prominent peak at 1.37 eV, where its cross-section for each volume is 25 μm² per μm³ and ε is −3.4 + 4.0i for the polarisation that absorbs most. By 5 eV that cross-section has risen further, to 47. The sphere's plasmon needs ε₁ near −3.5 and a small ε₂.", "From 0.3 eV, the lowest energy that is looked at, to 1.34 eV the crystal is hyperbolic: ε₁ is negative for one polarisation and positive for another, and in both larger in size than ε₂. The loss matters least at 0.80 eV, where ε is −37 + 8.4i across c and 14 + 2.4i along c. Its upper end is set by the negative ε₁, and just beyond it ε is −3.9 + 4.0i across c.", "The remaining notes are on the crystal's structure and ground state.", "The crystal lies 12 meV per atom above another structure of this formula, one built by analogy with a form of UAsTe, in space group I4/mmm."]}, "run_times": {"this_property": ["r²SCAN+rVV10 single point with independent-particle optics (6 atoms, 384 k-points, 70 empty bands): 37 min on 4 vCPUs (AMD EPYC)."]}}